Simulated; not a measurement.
{"film": "amorphous In–Zn oxide (In:Zn = 1:2)", "defect": "one H in an oxygen vacancy", "method": "Plane-wave PAW DFT in VASP 6.6.1, with the potentials In_d, Ga_d_GW, Zn, O and H, at 450 eV, in a periodic amorphous cell of about 72 metal atoms, made self-consistent at the one k-point (¼, ¼, ¼). Each run begins with a rough one in PBEsol, which in a charged cell gives a BRMIX warning, as it starts from neutral atoms. Every run is a single point at a structure that r²SCAN relaxed in our DFT code, in a cell that a learned potential had quenched. A defect's structure is a minimum from a search about one site. It needn't be the lowest there, nor its charge the stable one. The cell has one defect for about 100 O, and a uniform background cancels any charge. Its O are matched to the perfect film's by the least movement, which also names any vacant site, and a distance from the defect is from the nearest of that site and its H. r²SCAN and LAK are meta-GGAs, and HSE06 is a screened hybrid. A shift is a core electron's binding energy, as XPS sees it, less its element's mean in the perfect cell. An initial-state shift has no hole, and is that of the depth of r²SCAN's 1s level, for the metals too. A shift with the hole comes from the cost in total energy of taking an electron from one atom's O 1s, In 3d, Ga 2p or Zn 2p shell and out of the cell, while the valence electrons relax, without spin, and the atoms and the other core electrons are held. That cost less the 1s level's depth is set against its mean over eight O, or two atoms of that metal, drawn at random from the perfect cell, and the difference is added to the initial-state shift. A defect's cell is aligned with the perfect one on the levels of the half of the atoms that lie furthest from the defect. The atoms described are any hydroxyl's O, the nearest metal to any H on metal and, where electrons are trapped, the nearby metal or pair of metals whose spheres gain most s electrons in r²SCAN. Beside an H, those must also match the metals that hold the electrons in our DFT code. If that leaves no O or no metal, the most changed one is added, which is that within 4 Å whose 1s level the defect moves most, up or down. In, Ga and Zn count as bonded to O within 2.65, 2.35 and 2.5 Å, and to H within 2.45, 2.2 and 2.25, and H to O within 1.3.", "film's_making": "The film is modelled by 7 cubic, periodic and stoichiometric cells of 156 atoms, with no surface and no hydrogen of their own. A learned potential cooled each from a melt, at 10 K/ps from 1,900 to 700 K, at no pressure. 1 more of this film's cells was dropped for beginning to crystallise. r²SCAN relaxed the cells to zero pressure, though a cube keeps a shear stress of about 1 GPa, and aged them: it put a vacancy (neutral, and +2) or a proton at each O, or a hydride beside each metal atom, relaxed, undid that and relaxed again, and kept any form that was over 0.04 eV lower with no O–O or metal–metal bond. A wider search can still find lower ones. A sputtered or ALD film isn't made so, and its structure may differ.", "known_errors": "An initial-state shift can have the wrong sign beside a defect: in our first 450 or so defects, r²SCAN's hole added 0.4 to 1.0 eV at a hydroxyl, and took 0.3 to 1.0 eV from a metal with trapped electrons, 0.2 ± 0.1 from a hydride's metal and 0.1 ± 0.2 from an O beside a vacancy. Beside a charged defect that was alone, with no free carriers, the shifts would be roughly 0.2 eV higher for each positive charge and lower for each negative one, which can be 100% of them, and that isn't added. The few drawn atoms leave the zero of the shifts with a hole unsure by about 0.04 eV, or 8% of a shift of 0.5 eV. In five defects' cells, a cutoff of 600 eV or four k-points moved r²SCAN's shifts by at most 0.01 eV, or 2% of their mean size. Between gases, such shifts were within about 5% of those of PySCF with all electrons, though each metal had only two or three gases. No larger cell was tried, and no second code has repeated a film.", "lab_check": "Against hydroxyls' measured O 1s shifts in eight crystalline hydroxides and oxyhydroxides, r²SCAN's were 14% (0.16 eV) off on average, mostly too small, which passes our bar of 25%. LAK's and HSE06's were 12% off. In amorphous InGaZnO₄, ZnGa₂O₄ and ZnAl₂O₄, seven separations of O 1s from a metal's line, less the same in that metal's own oxide, were 92% (0.23 eV) off in r²SCAN, which misses that bar, though the sources themselves scatter by 0.1 to 0.3 eV. The shifts of metal–metal bonds in GaSe and InSe had the right sign and were 33% too small, but are too few for a test. No shift at a vacancy or a hydride was checked.", "series": "XPS shifts: single H atoms in oxygen vacancies in amorphous In–Zn oxide (In:Zn = 1:2)", "cell": {"name": "cell 6, site 130", "atoms_with_no_defect": "In24 Zn48 O84", "side_Å": 12.61, "film's_density_g/cm³": 6.17}, "charge": "+1", "hydrogen_is": "H on metal", "metals_about_the_vacant_site_in_the_perfect_film": "Zn3", "atoms_within_4_Å_of_the_defect_or_described_below,_by_their_numbers_in_this_cell,_xyz_in_Å": "the vacant site: 0.03 -0.24 -0.20; H 155: 0.00 0.00 0.00; Zn 63: 1.02 1.24 0.30; Zn 49: -0.33 -0.80 1.40; O 94: -0.09 -2.70 0.82; Zn 33: 0.04 -2.79 -1.15; O 148: -1.49 1.27 -2.07; O 112: 1.82 1.70 -1.45; Zn 36: -1.32 -0.48 -2.75; O 127: 0.27 2.44 1.73; O 122: -2.20 -1.07 1.92; O 121: 0.70 -0.41 3.01; Zn 68: 0.07 2.31 -2.12; O 79: -2.54 -1.50 -1.64; O 91: 2.86 1.45 1.06; O 120: -0.22 -2.15 -3.02; O 146: 2.03 -2.77 -1.58; In 22: -3.50 -1.20 0.15; Zn 26: 1.63 -3.05 1.82; Zn 41: 2.79 0.24 2.65; O 80: 3.06 -1.74 1.92", "atoms": [{"line": "O 1s of atom 79", "is": "the most changed O within 4 Å", "neighbours_(and_how_many_O_each_metal_has)": "Zn at 1.93 Å (4 O), In at 2.06 Å (5 O), In at 2.14 Å (6 O)", "from_the_defect_Å": 3.21, "in_the_perfect_film": "Zn at 1.97 Å (4 O), In at 2.09 Å (5 O), In at 2.17 Å (6 O), In at 2.28 Å (5 O)", "moved_from_there_Å": 0.16, "initial-state_shift_in_r²SCAN_eV": -0.92, "of_which_the_change_from_the_perfect_film_eV": -0.5, "shift_with_the_hole_eV": {"r²SCAN": -0.88, "LAK": -0.89, "HSE06": -0.91}}, {"line": "Zn 2p of atom 63", "is": "the nearest metal to an H on metal", "neighbours": "O at 1.98, 2.01 and 2.02 Å; H at 1.63 Å; nearest metal Zn at 2.68 Å", "from_the_defect_Å": 1.63, "in_the_perfect_film": "O at 1.86, 2.00, 2.02 and 2.03 Å; nearest metal Zn at 2.75 Å", "moved_from_there_Å": 0.1, "initial-state_shift_in_r²SCAN_eV": 1.03, "of_which_the_change_from_the_perfect_film_eV": 0.86, "shift_with_the_hole_eV": {"r²SCAN": 0.71, "LAK": 0.67, "HSE06": 0.73}}], "other_atoms_within_4_Å": {"columns": "the atom (and its neighbours), its distance from the defect in Å, its initial-state shift in r²SCAN, and the change in that from the perfect film, in eV", "rows": ["Zn 49 (3 O and 1 H, was 4 O) 1.65 0.65 0.73", "O 94 (InZn4) 2.67 0.10 0.12", "Zn 33 (4 O) 2.72 0.29 0.20", "O 148 (Zn3) 2.85 -0.29 0.10", "O 112 (In2Zn2) 2.88 0.17 0.10", "Zn 36 (4 O) 2.89 -0.01 0.17", "O 127 (In2Zn2) 3.01 0.22 -0.07", "O 122 (InZn3) 3.11 0.07 -0.12", "O 121 (In2Zn2) 3.12 0.25 -0.07", "Zn 68 (4 O) 3.14 0.25 -0.06", "O 91 (In2Zn2) 3.38 0.35 0.01", "O 120 (InZn3) 3.42 0.29 -0.01", "O 146 (Zn4) 3.51 -0.33 -0.23", "In 22 (5 O) 3.68 -0.27 -0.20", "Zn 26 (4 O) 3.81 -0.08 -0.11", "Zn 41 (5 O) 3.85 -0.16 -0.11", "O 80 (Zn4) 3.99 -0.10 -0.15"]}, "initial-state_shifts_in_r²SCAN_of_the_cell's_83_O": {"mean_change_from_the_perfect_film_of_the_11_within_4_Å_eV": -0.07, "greatest_eV": {"here": 0.57, "at_the_same_sites_in_the_perfect_film": 0.61}, "number_over_+0.8_eV": {"here": 0, "at_the_same_sites_in_the_perfect_film": 0}}, "rough_addition_to_the_shifts_beside_the_defect_if_it_were_alone,_with_no_background_or_free_carriers,_as_a_point_charge_in_the_film's_calculated_static_permittivity_eV": 0.19, "mean_seconds_for_one_hole_on_16_vCPUs,_with_the_last_two_starting_from_r²SCAN's_orbitals": {"the start in PBEsol": 154, "r²SCAN": 304, "LAK": 420, "HSE06": 1633}, "run_times": ["r²SCAN ground state, with core levels and field gradients, in VASP, 2 runs (156 atoms): 397 to 592 s each on 16 vCPUs (AMD EPYC, Intel Xeon).", "single points with a core hole in r²SCAN, then LAK, then HSE06, in VASP, 2 runs (156 atoms): 2,016 to 3,010 s each on 16 vCPUs (AMD EPYC, Intel Xeon).", "LAK ground state, with core levels and field gradients, in VASP (156 atoms): 376 s on 16 vCPUs (AMD EPYC).", "HSE06 ground state, with core levels and field gradients, in VASP (156 atoms): 2,400 s on 16 vCPUs (Intel Xeon)."]}